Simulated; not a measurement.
{"series": "Ge in place of Sb at the dislocations of AlSb", "what_changes": "the dislocation", "about": "These values are gathered from the members' own records, and the series may have further members that aren't given here. A pair of members is compared in the methods that have both. The methods disagree on it if two put it in opposite orders, each by more than any stated margin, and it's otherwise too close to tell if one is within that margin. Signs are counted likewise. A percentage is null where the mean size is within the margin. Agreement between methods doesn't show that they're right.", "quantities": [{"quantity": "the binding energy at the best place found, with the Fermi level at mid-gap unless a note says otherwise, in eV (positive for attraction)", "methods_and_checks": ["Plane-wave PAW DFT, on periodic arrays of dislocations 1 to 4 nm apart. r²SCAN relaxed the structures, and the other methods are single points. This kind of calculation missed its small check against measurements. In Si, r²SCAN binds neutral O 44% and neutral B 90% more strongly than measured, and neutral Au 53% more weakly, though measurements average over sites. A weaker check of sites, mostly against images of nitride alloys, passed with 9 of 10: in eight cases in GaN, AlN and diamond (four from one experiment) r²SCAN puts the solute on the observed side of the core, as its size alone would, and in GaN it picks the dislocation that gathers more Al, but not the one that gathers more Mg. Binding energies in other hosts, and the charge levels, are unchecked."], "members": [{"member": "30° Shockley partial (Al core)", "note": "Its charge is −1 at the core and −1 in the perfect crystal. Its record lists doubts.", "r²SCAN": -0.06, "HSE06": -0.08, "dielectric-dependent r²SCAN hybrid": -0.07}, {"member": "30° Shockley partial (Sb core)", "note": "Its charge is −1 at the core and −1 in the perfect crystal. Its record lists doubts.", "r²SCAN": 0.38, "HSE06": 0.42, "dielectric-dependent r²SCAN hybrid": 0.41}, {"member": "90° Shockley partial (Al core; double period)", "note": "Its charge is −1 at the core and −1 in the perfect crystal. Its record lists doubts.", "r²SCAN": -0.22, "HSE06": -0.22, "dielectric-dependent r²SCAN hybrid": -0.23}, {"member": "90° Shockley partial (Sb core; double period)", "note": "Its charge is −1 at the core and −1 in the perfect crystal. Its Fermi level is 40% of the way up the gap. Its record lists doubts.", "r²SCAN": 0.6}]}]}